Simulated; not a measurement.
{"material": "amorphous B₀.₇La₀.₃O₁.₅ on monolayer WSe₂", "family": "amorphous insulators on monolayer channels", "design": {"channel": "WSe2", "host": "B", "guest": "La", "share": 0.3, "nitrogen": 0}, "what": "one cell of amorphous B₀.₇La₀.₃O₁.₅", "formula": "La14B32O69", "method": "Quenched from the melt with the learned potential PET-MAD, which also gave the vibrations, and relaxed with its cell in r²SCAN (our DFT code). The gap with vibrations is from one snapshot, so its difference from the gap at rest is noisy. A gap is at Γ. It passes over one filled level for every 20 anions, and up to as many empty ones that are spread over fewer than ten atoms. The optical permittivity is from r²SCAN in VASP.", "check_against_measurements": {"summary": "This method failed its check, against 20 barriers for holes by photoemission on MoS₂ and WS₂ of one or more layers. A change of insulator was 1.31 eV off (root mean square), where 0.5 was allowed and predicting no change gives 1.28. The values were 1.0 eV off, and the worst, one each of TiO₂ and ZnO, 2.5 eV. Three changes of channel on silica were 0.95 eV off, against 0.57. Six conduction edges by internal photoemission were from 0.4 eV too low to 1.4 eV too high. These figures are from before hydrogen was tethered to the anions in the melt. The channel's gap, which the barrier for electrons subtracts, is unchecked, as are the density, the permittivity and the bonds.", "properties": {}}, "caveats": ["By our own rule, a cell is partly crystallised if its cations' strongest Bragg peak is over half a perfect crystal's. Glassy ones have 0.15 to 0.4 of it, and some lie between.", "The hybrid's gaps of these glasses can miss those of real films by about 2 eV either way. Silica's is 9.9 eV against a measured 8.9 (Afanas'ev and Stesmans, 2000)."], "quench_ps": 14.4, "partly_crystallised": false, "density_g_cm3": 3.584, "optical_permittivity_zz": 2.805, "gap_ev": {"r2scan": 4.941, "hse06": 6.131, "dielectric_dependent_pbe0": 7.902, "dielectric_dependent_pbe0_with_vibrations": 7.656}, "cations": {"B": {"anions_around": 3.062, "median_bond_angstrom": 1.379}, "La": {"anions_around": 7.571, "median_bond_angstrom": 2.514}}, "largest_force_left_ev_angstrom": 0.036, "structure_from_learned_potential": {"lattice_angstrom": [[11.57, 0.0, 0.0], [0.0, 11.57, 0.0], [0.0, 0.0, 11.57]], "sites_fractional": [["B", 0.9485, 0.1839, 0.7523], ["O", 0.5507, 0.7779, 0.8604], ["O", 0.9982, 0.4044, 0.3529], ["O", 0.2081, 0.6008, 0.1116], ["O", 0.9989, 0.1875, 0.6473], ["O", 0.3526, 0.5222, 0.9883], ["B", 0.9188, 0.4576, 0.7226], ["B", 0.681, 0.5017, 0.3113], ["O", 0.2222, 0.7032, 0.4105], ["La", 0.1096, 0.3239, 0.5282], ["O", 0.8729, 0.472, 0.6171], ["O", 0.7043, 0.226, 0.9483], ["La", 0.423, 0.9319, 0.9767], ["La", 0.9197, 0.5798, 0.447], ["La", 0.4382, 0.3534, 0.4167], ["O", 0.4145, 0.7202, 0.48], ["O", 0.7385, 0.9074, 0.4472], ["La", 0.6795, 0.0388, 0.2851], ["O", 0.1451, 0.3923, 0.2007], ["O", 0.6251, 0.9867, 0.0698], ["B", 0.2446, 0.5734, 0.9982], ["B", 0.0627, 0.4483, 0.2668], ["O", 0.3495, 0.8209, 0.3091], ["O", 0.8514, 0.4735, 0.8205], ["B", 0.3442, 0.7547, 0.7118], ["B", 0.8734, 0.5372, 0.9216], ["O", 0.8921, 0.6567, 0.909], ["O", 0.4042, 0.9792, 0.1976], ["O", 0.4378, 0.5655, 0.3491], ["O", 0.4786, 0.5299, 0.5435], ["O", 0.604, 0.4007, 0.9959], ["O", 0.0793, 0.7378, 0.5513], ["O", 0.0354, 0.7161, 0.1052], ["O", 0.2425, 0.3514, 0.3747], ["B", 0.5491, 0.7069, 0.9578], ["B", 0.481, 0.1694, 0.8367], ["O", 0.8856, 0.0383, 0.2639], ["O", 0.9977, 0.9648, 0.4347], ["O", 0.0919, 0.8874, 0.6948], ["B", 0.0978, 0.63, 0.1485], ["B", 0.6383, 0.2851, 0.2679], ["O", 0.4986, 0.2358, 0.9359], ["La", 0.8291, 0.7008, 0.1448], ["O", 0.9003, 0.8392, 0.8163], ["O", 0.8755, 0.08, 0.0155], ["O", 0.496, 0.7432, 0.054], ["B", 0.3164, 0.0561, 0.2215], ["B", 0.7166, 0.7716, 0.6655], ["O", 0.1689, 0.1448, 0.48], ["O", 0.7672, 0.6945, 0.7514], ["B", 0.4472, 0.6047, 0.4592], ["B", 0.9447, 0.0017, 0.3475], ["B", 0.5919, 0.2041, 0.5626], ["La", 0.5556, 0.9485, 0.5722], ["O", 0.6077, 0.3189, 0.5701], ["B", 0.6826, 0.8849, 0.0935], ["O", 0.326, 0.3203, 0.6042], ["O", 0.42, 0.847, 0.708], ["B", 0.4262, 0.9106, 0.2996], ["B", 0.2504, 0.3749, 0.2584], ["B", 0.6052, 0.2828, 0.9597], ["O", 0.0332, 0.4233, 0.7337], ["B", 0.1353, 0.1302, 0.1673], ["O", 0.0415, 0.9539, 0.0201], ["O", 0.3567, 0.3827, 0.2112], ["O", 0.5088, 0.9401, 0.3726], ["O", 0.6966, 0.8492, 0.2041], ["O", 0.301, 0.0859, 0.3339], ["O", 0.2344, 0.7387, 0.6772], ["O", 0.1807, 0.3326, 0.8397], ["O", 0.6002, 0.5968, 0.9607], ["O", 0.412, 0.6632, 0.7493], ["O", 0.6635, 0.1167, 0.5387], ["O", 0.043, 0.566, 0.2391], ["O", 0.4046, 0.2273, 0.7637], ["O", 0.8655, 0.1025, 0.7712], ["B", 0.1515, 0.6555, 0.4938], ["O", 0.5258, 0.0642, 0.8193], ["La", 0.8666, 0.2773, 0.0601], ["La", 0.9185, 0.9704, 0.6248], ["La", 0.7349, 0.0032, 0.886], ["O", 0.5503, 0.4649, 0.8054], ["O", 0.8728, 0.4909, 0.0265], ["La", 0.093, 0.7968, 0.9139], ["La", 0.6596, 0.509, 0.6303], ["O", 0.7414, 0.8278, 0.007], ["O", 0.7752, 0.7345, 0.5523], ["O", 0.1823, 0.5924, 0.9019], ["O", 0.9844, 0.2569, 0.8445], ["O", 0.5597, 0.2106, 0.3128], ["O", 0.1268, 0.5447, 0.5062], ["O", 0.7267, 0.5096, 0.4184], ["O", 0.735, 0.2508, 0.2127], ["B", 0.5093, 0.7491, 0.7468], ["B", 0.1347, 0.7973, 0.6404], ["O", 0.0489, 0.1498, 0.0891], ["O", 0.7207, 0.8941, 0.6858], ["La", 0.4747, 0.5434, 0.1522], ["O", 0.8444, 0.7463, 0.3603], ["B", 0.782, 0.7989, 0.4464], ["O", 0.5929, 0.7323, 0.6574], ["B", 0.395, 0.2363, 0.6458], ["B", 0.0714, 0.3367, 0.8123], ["B", 0.3295, 0.7481, 0.3999], ["B", 0.1926, 0.1266, 0.3712], ["O", 0.6859, 0.5781, 0.2237], ["O", 0.4685, 0.1687, 0.5753], ["O", 0.2444, 0.0905, 0.1337], ["O", 0.1122, 0.1445, 0.2818], ["B", 0.9875, 0.0516, 0.0381], ["La", 0.3268, 0.4618, 0.7947], ["O", 0.2757, 0.8502, 0.9235], ["B", 0.585, 0.4871, 0.9134], ["B", 0.8507, 0.7349, 0.8236], ["O", 0.6096, 0.4033, 0.2846]]}, "structure_after_r2scan": {"lattice_angstrom": [[11.746, -0.023, 0.557], [-0.023, 11.119, -0.15], [0.557, -0.15, 12.069]], "sites_fractional": [["B", 0.9657, 0.1895, 0.7613], ["O", 0.5396, 0.7887, 0.8682], ["O", 0.0351, 0.3922, 0.3721], ["O", 0.2138, 0.6071, 0.1268], ["O", 0.0517, 0.1905, 0.6783], ["O", 0.3665, 0.5211, 0.0081], ["B", 0.9142, 0.4572, 0.7078], ["B", 0.705, 0.5185, 0.2813], ["O", 0.2591, 0.6724, 0.429], ["La", 0.1254, 0.3315, 0.5385], ["O", 0.8831, 0.4551, 0.6033], ["O", 0.696, 0.2219, 0.9314], ["La", 0.3992, 0.9445, 0.0047], ["La", 0.9286, 0.5672, 0.4353], ["La", 0.4618, 0.3748, 0.4201], ["O", 0.4346, 0.744, 0.4876], ["O", 0.6843, 0.863, 0.4418], ["La", 0.6917, 0.0424, 0.3159], ["O", 0.1855, 0.3832, 0.2203], ["O", 0.5918, 0.9975, 0.0236], ["B", 0.261, 0.5759, 0.0198], ["B", 0.0914, 0.4336, 0.2789], ["O", 0.349, 0.8341, 0.3352], ["O", 0.8333, 0.4804, 0.7959], ["B", 0.3455, 0.7436, 0.7372], ["B", 0.8632, 0.5389, 0.8957], ["O", 0.8948, 0.6601, 0.8848], ["O", 0.3765, 0.9972, 0.2225], ["O", 0.4742, 0.5896, 0.3525], ["O", 0.5173, 0.5521, 0.5331], ["O", 0.5979, 0.4028, 0.9878], ["O", 0.135, 0.7788, 0.5616], ["O", 0.0274, 0.6849, 0.1025], ["O", 0.2681, 0.3342, 0.3869], ["B", 0.5438, 0.7191, 0.9613], ["B", 0.486, 0.1737, 0.8111], ["O", 0.8758, 0.9325, 0.2658], ["O", 0.9594, 0.9135, 0.4418], ["O", 0.1428, 0.916, 0.7133], ["B", 0.0966, 0.6148, 0.1523], ["B", 0.6604, 0.2929, 0.2616], ["O", 0.4954, 0.2426, 0.9092], ["La", 0.8326, 0.765, 0.1365], ["O", 0.9217, 0.8424, 0.789], ["O", 0.8633, 0.0711, 0.9936], ["O", 0.4872, 0.7548, 0.0582], ["B", 0.266, 0.038, 0.2389], ["B", 0.7158, 0.7749, 0.6676], ["O", 0.0718, 0.1407, 0.4673], ["O", 0.7709, 0.7053, 0.7473], ["B", 0.4822, 0.6287, 0.4589], ["B", 0.9032, 0.878, 0.3571], ["B", 0.5932, 0.2048, 0.5496], ["La", 0.5452, 0.9434, 0.5809], ["O", 0.6134, 0.323, 0.5645], ["B", 0.6564, 0.9129, 0.0684], ["O", 0.3325, 0.3313, 0.6065], ["O", 0.4162, 0.8419, 0.7256], ["B", 0.4137, 0.9384, 0.3189], ["B", 0.2818, 0.3671, 0.2773], ["B", 0.5992, 0.283, 0.9424], ["O", 0.0269, 0.4361, 0.7292], ["B", 0.0953, 0.1016, 0.1653], ["O", 0.9836, 0.9095, 0.0375], ["O", 0.3889, 0.3897, 0.2317], ["O", 0.4912, 0.9809, 0.3809], ["O", 0.6628, 0.9002, 0.1796], ["O", 0.216, 0.0527, 0.3435], ["O", 0.237, 0.7257, 0.7116], ["O", 0.1662, 0.3553, 0.837], ["O", 0.6001, 0.6076, 0.9596], ["O", 0.4143, 0.6534, 0.7692], ["O", 0.6619, 0.1123, 0.5171], ["O", 0.0488, 0.5429, 0.2414], ["O", 0.4022, 0.2292, 0.7533], ["O", 0.879, 0.111, 0.7562], ["B", 0.1673, 0.6681, 0.5073], ["O", 0.5407, 0.0731, 0.7802], ["La", 0.8518, 0.2779, 0.0351], ["La", 0.9907, 0.9875, 0.6152], ["La", 0.7304, 0.0016, 0.8558], ["O", 0.5641, 0.4702, 0.8075], ["O", 0.8644, 0.4824, 0.9897], ["La", 0.0961, 0.7799, 0.9154], ["La", 0.6701, 0.5108, 0.6368], ["O", 0.7282, 0.8418, 0.996], ["O", 0.7672, 0.7143, 0.5517], ["O", 0.205, 0.5897, 0.9278], ["O", 0.9744, 0.2744, 0.8493], ["O", 0.5819, 0.2292, 0.3252], ["O", 0.1056, 0.5686, 0.524], ["O", 0.7564, 0.5111, 0.3762], ["O", 0.7543, 0.2389, 0.2099], ["B", 0.5066, 0.7503, 0.7622], ["B", 0.173, 0.8138, 0.6622], ["O", 0.0284, 0.117, 0.0799], ["O", 0.721, 0.8999, 0.6706], ["La", 0.4956, 0.5559, 0.1554], ["O", 0.8501, 0.7554, 0.3688], ["B", 0.7601, 0.7781, 0.4555], ["O", 0.594, 0.7305, 0.6745], ["B", 0.3984, 0.2438, 0.6403], ["B", 0.0618, 0.356, 0.8095], ["B", 0.3484, 0.7522, 0.4155], ["B", 0.1088, 0.1077, 0.364], ["O", 0.7014, 0.6096, 0.21], ["O", 0.4711, 0.1726, 0.5672], ["O", 0.2093, 0.0621, 0.1461], ["O", 0.0517, 0.1296, 0.2709], ["B", 0.9565, 0.0257, 0.0349], ["La", 0.3385, 0.4491, 0.8257], ["O", 0.2631, 0.8546, 0.9406], ["B", 0.5879, 0.4941, 0.912], ["B", 0.8622, 0.7409, 0.8034], ["O", 0.6369, 0.4162, 0.2507]]}, "run_times": ["r²SCAN and HSE06 on the channel in our DFT code, 2 runs (3 to 12 atoms): 24 to 45 s each on 16 vCPUs (AMD EPYC, Intel Xeon).", "melt, quench and vibrations of the glass with PET-MAD, 6 runs (115 atoms): 2,564 to 2,788 s each on 4 vCPUs (AMD EPYC).", "r²SCAN relaxation of the glass in our DFT code, 6 runs (115 atoms): 233 to 749 s each on 16 vCPUs (AMD EPYC).", "levels of the glass in our DFT code, once with HSE06 and twice with dielectric-dependent PBE0, 6 runs (115 atoms): 263 to 948 s each on 16 vCPUs (AMD EPYC, Intel Xeon).", "melt and quench of the film with PET-MAD, 16 runs (147 atoms): 2,411 to 3,089 s each on 4 vCPUs (AMD EPYC).", "relaxation of the sheet on the film with PET-MAD and D3, 16 runs (183 atoms): 415 to 739 s each on 4 vCPUs (AMD EPYC).", "r²SCAN+rVV10 relaxation of the stack in our DFT code, 16 runs (183 atoms): 76 to 324 s each on 16 vCPUs (AMD EPYC, Intel Xeon)."]}